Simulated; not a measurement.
{"material": "amorphous Al₀.₇Si₀.₃O₀.₃₇N₀.₈₆ on GaN", "family": "amorphous insulators on GaN and silicon carbide", "design": {"channel": "GaN", "host": "Al", "guest": "Si", "share": 0.3, "nitrogen": 0.7}, "what": "one cell of amorphous Al₀.₇Si₀.₃O₀.₃₇N₀.₈₆", "formula": "Al42N52O21Si18", "method": "Quenched from the melt with the learned potential PET-MAD, which also gave the vibrations, and relaxed with its cell in r²SCAN (our DFT code). The gap with vibrations is from one snapshot, so its difference from the gap at rest is noisy. A gap is at Γ. It passes over one filled level for every 20 anions, and up to as many empty ones that are spread over fewer than ten atoms. Our DFT code is version 0.2.0, and VASP is version 6.6.1, in our patched build r10. PET-MAD gives forces in two ways, as the gradient of its energy and by a quicker direct prediction, which needn't agree with it. This cell was quenched with the gradient, and the glasses in the method's own check against measurements with the direct forces. The optical permittivity is from r²SCAN in VASP.", "check_against_measurements": {"summary": "Barriers for holes were compared with 18 photoemission values from three groups, mostly of simple oxides on GaN. A change of insulator within one group's values was 0.63 eV off, against 1.03 eV for predicting no change, but among the metal oxides alone it was hardly better than predicting no change. Barriers for electrons failed the same check (1.6 eV off, no better than no change), and oxynitrides, the interface's own dipole and the other properties are unchecked.", "properties": {"barrier for holes": {"bar": "missed, with an error in a change of 0.63 eV, where 0.5 was allowed and predicting no change gives 1.03", "least_change_taken_as_resolved": "0.65 eV"}}, "failed": {"barrier for electrons": "an error in a change of 1.63 eV, against a bar of 0.50 and 1.60 for predicting no change"}}, "known_limit": "Against 12 measured cases on GaN and SiC, ten of this method's conduction edges were within about 0.8 eV, as often high as low. MgO's was about 3 eV too low, and that of an oxide of Al and Ti 1.5 eV too high. So a change in the barrier for electrons between insulators was no better than predicting none.", "caveats": ["By our own rule, a cell is partly crystallised if its cations' strongest Bragg peak is over half a perfect crystal's. Glassy ones have 0.15 to 0.4 of it, and some lie between.", "The hybrid's gaps of these glasses can miss those of real films by about 2 eV either way. Silica's is 9.9 eV against a measured 8.9 (Afanas'ev and Stesmans, 2000), and MgO's barriers on GaN are 2.3 eV for holes and 0.1 for electrons, against a measured 1.2 and 2.8 (Supardan and colleagues, 2019)."], "quench_ps": 13.8, "partly_crystallised": false, "density_g_cm3": 3.031, "optical_permittivity_zz": 3.798, "gap_ev": {"r2scan": 3.144, "hse06": 3.931, "dielectric_dependent_pbe0": 4.775, "dielectric_dependent_pbe0_with_vibrations": 4.588}, "cations": {"Al": {"anions_around": 4.262, "median_bond_angstrom": 1.885}, "Si": {"anions_around": 4.056, "median_bond_angstrom": 1.731}}, "largest_force_left_ev_angstrom": 0.018, "structure_from_learned_potential": {"lattice_angstrom": [[11.377, 0.0, 0.0], [0.0, 11.377, 0.0], [0.0, 0.0, 11.377]], "sites_fractional": [["Al", 0.3179, 0.8363, 0.1963], ["N", 0.4366, 0.956, 0.9844], ["Al", 0.2384, 0.2678, 0.9553], ["N", 0.6157, 0.5814, 0.1398], ["N", 0.8347, 0.4134, 0.6023], ["N", 0.4952, 0.5567, 0.9095], ["Al", 0.4131, 0.0643, 0.1141], ["N", 0.056, 0.4218, 0.69], ["N", 0.644, 0.2071, 0.3751], ["Al", 0.2181, 0.394, 0.7344], ["Si", 0.4002, 0.9753, 0.6355], ["N", 0.7867, 0.4202, 0.3643], ["Al", 0.6341, 0.1861, 0.0614], ["Al", 0.7519, 0.3377, 0.7168], ["Al", 0.5077, 0.3684, 0.8677], ["Al", 0.997, 0.0267, 0.5485], ["Al", 0.2498, 0.9838, 0.3845], ["Si", 0.1137, 0.8355, 0.7162], ["O", 0.2186, 0.5823, 0.4733], ["Si", 0.4724, 0.9335, 0.3853], ["N", 0.7894, 0.6196, 0.975], ["Al", 0.3193, 0.7284, 0.693], ["Al", 0.5503, 0.4329, 0.1184], ["Al", 0.2395, 0.4945, 0.105], ["Al", 0.0933, 0.8714, 0.2218], ["N", 0.5495, 0.3858, 0.2794], ["N", 0.1938, 0.8518, 0.0863], ["Al", 0.485, 0.2428, 0.3358], ["Si", 0.8538, 0.1877, 0.9073], ["N", 0.448, 0.7633, 0.1339], ["N", 0.0473, 0.4013, 0.4291], ["Al", 0.6036, 0.1158, 0.7679], ["O", 0.1716, 0.7722, 0.5972], ["N", 0.3821, 0.9741, 0.2666], ["N", 0.0806, 0.9874, 0.6948], ["N", 0.801, 0.8378, 0.3699], ["N", 0.8297, 0.9878, 0.5597], ["Si", 0.8151, 0.8815, 0.2242], ["N", 0.2662, 0.1291, 0.0471], ["Al", 0.1583, 0.7223, 0.4406], ["Al", 0.9598, 0.839, 0.0158], ["Al", 0.5963, 0.8305, 0.7184], ["O", 0.4737, 0.6004, 0.3484], ["O", 0.9099, 0.5988, 0.7864], ["N", 0.6416, 0.9601, 0.7933], ["O", 0.8415, 0.6333, 0.2311], ["Si", 0.016, 0.3485, 0.8205], ["Al", 0.5533, 0.893, 0.0795], ["Al", 0.8704, 0.6985, 0.3866], ["N", 0.9488, 0.8276, 0.1734], ["N", 0.3344, 0.3811, 0.871], ["O", 0.1586, 0.5607, 0.2263], ["N", 0.8706, 0.065, 0.7991], ["N", 0.6922, 0.6926, 0.7552], ["N", 0.3069, 0.3599, 0.5982], ["N", 0.2218, 0.1882, 0.345], ["Al", 0.9377, 0.3741, 0.3168], ["Si", 0.7161, 0.6718, 0.6045], ["O", 0.0996, 0.0289, 0.1989], ["N", 0.7005, 0.1905, 0.652], ["O", 0.5177, 0.7954, 0.3677], ["O", 0.9659, 0.4535, 0.1813], ["Si", 0.4311, 0.4784, 0.2914], ["N", 0.2757, 0.6066, 0.9852], ["Si", 0.7274, 0.9073, 0.4807], ["N", 0.2862, 0.5672, 0.7353], ["Al", 0.5272, 0.6782, 0.4784], ["Al", 0.9882, 0.331, 0.5628], ["Si", 0.765, 0.4895, 0.4942], ["O", 0.4078, 0.6596, 0.5729], ["Al", 0.4378, 0.6256, 0.0522], ["Si", 0.9773, 0.9602, 0.8096], ["N", 0.8254, 0.8722, 0.9342], ["O", 0.3191, 0.4142, 0.3559], ["Al", 0.5543, 0.7064, 0.2378], ["N", 0.1854, 0.3414, 0.0986], ["N", 0.367, 0.9493, 0.4943], ["N", 0.0256, 0.4326, 0.9436], ["N", 0.207, 0.8266, 0.3296], ["O", 0.0215, 0.6721, 0.3666], ["N", 0.8522, 0.6296, 0.5365], ["N", 0.2248, 0.8132, 0.8191], ["N", 0.1385, 0.2483, 0.8197], ["Si", 0.7419, 0.656, 0.1164], ["N", 0.6922, 0.8024, 0.1539], ["Al", 0.2609, 0.2272, 0.1877], ["Al", 0.6678, 0.0768, 0.2768], ["Al", 0.0199, 0.3416, 0.0792], ["Al", 0.0721, 0.1298, 0.319], ["O", 0.6496, 0.4243, 0.8018], ["N", 0.7108, 0.1342, 0.9274], ["N", 0.972, 0.8155, 0.7664], ["O", 0.4146, 0.2102, 0.202], ["N", 0.8735, 0.3002, 0.8158], ["Al", 0.9436, 0.5657, 0.935], ["Al", 0.9381, 0.5334, 0.6524], ["N", 0.3236, 0.0619, 0.7365], ["Al", 0.3229, 0.5256, 0.5794], ["N", 0.6385, 0.5649, 0.5279], ["N", 0.9603, 0.2259, 0.2647], ["Al", 0.1709, 0.4777, 0.3684], ["O", 0.0843, 0.0093, 0.424], ["N", 0.6112, 0.9944, 0.4191], ["O", 0.5168, 0.0664, 0.6348], ["Al", 0.002, 0.6051, 0.2178], ["Al", 0.3583, 0.9304, 0.8503], ["O", 0.556, 0.3189, 0.0111], ["N", 0.4329, 0.8501, 0.7178], ["Al", 0.4008, 0.2138, 0.6572], ["N", 0.5783, 0.0525, 0.1404], ["O", 0.0427, 0.9665, 0.9446], ["Si", 0.7523, 0.9879, 0.8808], ["N", 0.6498, 0.801, 0.5623], ["O", 0.0295, 0.6951, 0.9851], ["Si", 0.6901, 0.3278, 0.2997], ["Si", 0.345, 0.5339, 0.8695], ["Si", 0.2804, 0.2468, 0.4771], ["Al", 0.158, 0.0112, 0.0512], ["Si", 0.8306, 0.1146, 0.6436], ["N", 0.3974, 0.4939, 0.1473], ["Si", 0.8629, 0.1675, 0.1689], ["O", 0.2061, 0.1671, 0.5712], ["Al", 0.1867, 0.7404, 0.9648], ["N", 0.8124, 0.0312, 0.2151], ["N", 0.7347, 0.2582, 0.1707], ["Al", 0.1723, 0.1222, 0.7146], ["Al", 0.6562, 0.5718, 0.8657], ["N", 0.4316, 0.2103, 0.485], ["N", 0.9318, 0.1974, 0.0345], ["O", 0.5023, 0.2389, 0.7762], ["Al", 0.5956, 0.1403, 0.5141], ["N", 0.9551, 0.1773, 0.5887], ["Al", 0.8362, 0.7389, 0.8306]]}, "structure_after_r2scan": {"lattice_angstrom": [[11.377, -0.032, -0.141], [-0.032, 11.565, -0.142], [-0.141, -0.142, 11.258]], "sites_fractional": [["Al", 0.3169, 0.8363, 0.1914], ["N", 0.4267, 0.9517, 0.9924], ["Al", 0.2376, 0.2672, 0.9552], ["N", 0.6178, 0.5846, 0.1372], ["N", 0.8308, 0.4139, 0.6017], ["N", 0.4941, 0.5555, 0.9059], ["Al", 0.4097, 0.0653, 0.1199], ["N", 0.0533, 0.4202, 0.6932], ["N", 0.6412, 0.2106, 0.3778], ["Al", 0.218, 0.3999, 0.7198], ["Si", 0.4024, 0.9611, 0.6421], ["N", 0.7846, 0.4207, 0.3621], ["Al", 0.6317, 0.1853, 0.0608], ["Al", 0.7516, 0.3384, 0.7166], ["Al", 0.5044, 0.3659, 0.8636], ["Al", 0.9977, 0.0275, 0.5497], ["Al", 0.2513, 0.969, 0.3877], ["Si", 0.1126, 0.837, 0.7117], ["O", 0.2204, 0.5892, 0.4624], ["Si", 0.4743, 0.9321, 0.3868], ["N", 0.7897, 0.622, 0.9708], ["Al", 0.3185, 0.7273, 0.6944], ["Al", 0.5532, 0.437, 0.1143], ["Al", 0.2385, 0.4945, 0.1035], ["Al", 0.0918, 0.8717, 0.2198], ["N", 0.5507, 0.3875, 0.2756], ["N", 0.1885, 0.8521, 0.0835], ["Al", 0.4836, 0.2537, 0.3437], ["Si", 0.8559, 0.189, 0.9092], ["N", 0.4464, 0.7621, 0.1326], ["N", 0.0383, 0.4118, 0.4335], ["Al", 0.6068, 0.1148, 0.7711], ["O", 0.1718, 0.7746, 0.5921], ["N", 0.3797, 0.972, 0.2699], ["N", 0.079, 0.9868, 0.6963], ["N", 0.7992, 0.8384, 0.3684], ["N", 0.8328, 0.992, 0.5581], ["Si", 0.8132, 0.886, 0.2226], ["N", 0.2651, 0.1316, 0.0501], ["Al", 0.1578, 0.7222, 0.4346], ["Al", 0.967, 0.8424, 0.0157], ["Al", 0.6003, 0.8276, 0.7203], ["O", 0.476, 0.6033, 0.3419], ["O", 0.9114, 0.5984, 0.7839], ["N", 0.6403, 0.9602, 0.7953], ["O", 0.847, 0.6351, 0.2258], ["Si", 0.0174, 0.3475, 0.8219], ["Al", 0.5487, 0.8936, 0.0814], ["Al", 0.8693, 0.7015, 0.3842], ["N", 0.9446, 0.8395, 0.1715], ["N", 0.3308, 0.3815, 0.8612], ["O", 0.1549, 0.5505, 0.2284], ["N", 0.8719, 0.067, 0.7985], ["N", 0.6929, 0.6912, 0.7533], ["N", 0.2819, 0.385, 0.5694], ["N", 0.2183, 0.2077, 0.3557], ["Al", 0.9329, 0.3662, 0.3203], ["Si", 0.7175, 0.6737, 0.6009], ["O", 0.1086, 0.0287, 0.2063], ["N", 0.7007, 0.1887, 0.6535], ["O", 0.5212, 0.7967, 0.3671], ["O", 0.9587, 0.4398, 0.1845], ["Si", 0.4343, 0.4806, 0.2847], ["N", 0.2734, 0.6052, 0.9825], ["Si", 0.7286, 0.9091, 0.4806], ["N", 0.2866, 0.5696, 0.7303], ["Al", 0.526, 0.6793, 0.4758], ["Al", 0.984, 0.332, 0.5627], ["Si", 0.763, 0.4917, 0.4923], ["O", 0.4085, 0.6642, 0.5707], ["Al", 0.4374, 0.6249, 0.0499], ["Si", 0.9712, 0.9548, 0.8103], ["N", 0.8389, 0.8782, 0.9212], ["O", 0.3253, 0.4169, 0.3449], ["Al", 0.5563, 0.7076, 0.2355], ["N", 0.1867, 0.342, 0.098], ["N", 0.3709, 0.9419, 0.4972], ["N", 0.0243, 0.4358, 0.9458], ["N", 0.2059, 0.8231, 0.3254], ["O", 0.0192, 0.6748, 0.3663], ["N", 0.8514, 0.6277, 0.5333], ["N", 0.224, 0.8092, 0.8162], ["N", 0.1332, 0.2439, 0.8235], ["Si", 0.7429, 0.6592, 0.1125], ["N", 0.692, 0.8044, 0.1482], ["Al", 0.2597, 0.2328, 0.1939], ["Al", 0.6639, 0.0802, 0.2792], ["Al", 0.0209, 0.3422, 0.0759], ["Al", 0.0787, 0.1307, 0.3269], ["O", 0.6453, 0.4222, 0.798], ["N", 0.7128, 0.1346, 0.9276], ["N", 0.9707, 0.8143, 0.7532], ["O", 0.4112, 0.2068, 0.2126], ["N", 0.8732, 0.2988, 0.8175], ["Al", 0.9436, 0.5675, 0.934], ["Al", 0.939, 0.5322, 0.6493], ["N", 0.323, 0.0431, 0.7447], ["Al", 0.3203, 0.5363, 0.5712], ["N", 0.637, 0.5678, 0.5239], ["N", 0.9566, 0.2165, 0.2816], ["Al", 0.1761, 0.4659, 0.3776], ["O", 0.0978, 0.0144, 0.4337], ["N", 0.6117, 0.9971, 0.4215], ["O", 0.5126, 0.0617, 0.6365], ["Al", 0.0006, 0.5821, 0.2332], ["Al", 0.3553, 0.9219, 0.8541], ["O", 0.5559, 0.3192, 0.0095], ["N", 0.4368, 0.8418, 0.7235], ["Al", 0.3983, 0.177, 0.663], ["N", 0.5753, 0.0546, 0.1393], ["O", 0.0466, 0.9677, 0.9429], ["Si", 0.7563, 0.9906, 0.8786], ["N", 0.655, 0.8034, 0.5626], ["O", 0.028, 0.7, 0.9758], ["Si", 0.6883, 0.3258, 0.2993], ["Si", 0.3433, 0.5329, 0.8653], ["Si", 0.2873, 0.258, 0.4859], ["Al", 0.1605, 0.0121, 0.0538], ["Si", 0.8341, 0.1181, 0.6446], ["N", 0.3996, 0.495, 0.1395], ["Si", 0.8624, 0.1656, 0.175], ["O", 0.2423, 0.1764, 0.5982], ["Al", 0.1849, 0.7382, 0.9607], ["N", 0.8066, 0.0331, 0.2183], ["N", 0.7353, 0.2553, 0.1722], ["Al", 0.174, 0.1169, 0.7251], ["Al", 0.6544, 0.5714, 0.861], ["N", 0.4373, 0.2208, 0.4961], ["N", 0.9325, 0.199, 0.0409], ["O", 0.4971, 0.2296, 0.7805], ["Al", 0.5935, 0.144, 0.5164], ["N", 0.9593, 0.1788, 0.5893], ["Al", 0.8421, 0.7366, 0.826]]}, "run_times": ["r²SCAN and HSE06 on the channel's crystal in our DFT code (4 atoms): 11 s on 16 vCPUs (Intel Xeon).", "melt and quench of the insulator on the channel with PET-MAD, 10 runs (317 atoms): 790 to 1,867 s each on 16 vCPUs (AMD EPYC, Intel Xeon).", "r²SCAN relaxation of the stack in our DFT code, 10 runs (407 atoms): 288 to 998 s each on 16 vCPUs (AMD EPYC, Intel Xeon).", "melt, quench and vibrations of the glass with PET-MAD, on its energy's gradient, 6 runs (133 atoms): 2,555 to 2,663 s each on 4 vCPUs (Intel Xeon).", "r²SCAN relaxation of the glass in our DFT code, 6 runs (133 atoms): 135 to 362 s each on 16 vCPUs (AMD EPYC, Intel Xeon).", "levels of the glass in our DFT code, once with HSE06 and twice with dielectric-dependent PBE0, 6 runs (133 atoms): 129 to 363 s each on 16 vCPUs (AMD EPYC, Intel Xeon)."]}